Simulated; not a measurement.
{"formula": "Li2P3", "space_group": "C2/m", "property": "electric field gradients and quadrupole couplings", "method": {"name": "r²SCAN", "program": "dft", "known_error": "In our tests on 74 crystals, 83 quadrupole couplings of various elements lay typically 10% from the measured ones, and within 25% four times in five, though small ones can be far off."}, "notes": ["The gradients are for atoms at rest. Vzz is the tensor's principal value of largest size. A coupling is the size of eQVzz/h, for the isotope's tabulated quadrupole moment Q (Stone, IAEA, INDC(NDS)-0833, 2021). A site's number counts its element's sites in the structure's order."], "values": {"sites": {"Li1": {"Vzz_1e21_V_per_m2": -0.25, "asymmetry": 0.25, "Vzz_axis": "towards a neighbouring P", "isotope": "7Li", "quadrupole_coupling_size_MHz": 0.243, "highest_NQR_line_MHz": 0.123}, "Li2": {"Vzz_1e21_V_per_m2": 0.136, "asymmetry": 0.25, "Vzz_axis": "at 76° to its shortest bond (to P)", "isotope": "7Li", "quadrupole_coupling_size_MHz": 0.131, "highest_NQR_line_MHz": 0.066}, "P1": {"Vzz_1e21_V_per_m2": -8.83, "asymmetry": 0.35}, "P2": {"Vzz_1e21_V_per_m2": -12.1, "asymmetry": 0.68}}}, "structure": {"cell": {"a": 5.937, "b": 14.093, "c": 4.523, "beta": 113.98}, "sites": [["Li", "4g", 0, 0.0922, 0], ["Li", "4h", 0, 0.2579, 0.5], ["P", "4i", 0.315, 0, 0.5091], ["P", "8j", 0.1761, 0.3712, 0.2125]], "relaxed_in": "r²SCAN", "starting_structure": "a guess, made by putting other elements into another crystal's structure, and relaxing or resizing it with learned potentials"}, "ground_state": {"method": "r²SCAN", "program": "dft", "energy_above_hull_meV_per_atom": 8, "magnetic_order": "none"}, "notes_on_the_results": {"notes": ["The remaining notes are on the crystal's structure and ground state.", "At its size, the gap in r²SCAN is typically 20 to 40% too narrow, by our tests, and can be under half the real one."]}, "run_times": {"this_property": ["r²SCAN single point with electric field gradients (10 atoms, 256 k-points): 17 s on 4 vCPUs (Intel Xeon)."]}}